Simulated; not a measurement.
{"formula": "Pd2VTe4", "space_group": "C2/m", "property": "altermagnetism and spin splitting", "method": {"name": "r²SCAN", "program": "dft", "known_error": "Its classing of a given order agreed with a second analysis for all 137 antiferromagnets in our tests, so it is as sure as the calculated order and structure."}, "notes": ["The values leave out spin–orbit coupling.", "The remaining notes are on the crystal's structure and ground state.", "r²SCAN can give a metal moments that are too large, or that the real one lacks, and can choose the wrong order."], "values": {"is_altermagnet": false, "largest_spin_moment_within_a_sphere_μB": 2.04}, "structure": {"cell": {"a": 13.248, "b": 4.109, "c": 7.056, "beta": 120.3}, "sites": [["Pd", "4i", 0.2586, 0, 0.2803], ["V", "2a", 0, 0, 0], ["Te", "4i", 0.1186, 0, 0.4516], ["Te", "4i", 0.3751, 0, 0.0423]], "relaxed_in": "r²SCAN", "starting_structure": "a calculated one from the Alexandria database"}, "ground_state": {"method": "r²SCAN", "program": "dft", "energy_above_hull_meV_per_atom": 54, "magnetic_order": "antiferromagnetic"}, "notes_on_the_results": {"notes": ["In the calculated order, spins are parallel out to 4.11 Å, and opposed in all of the V–V pairs at 6.94 Å and in none at 7.06 Å. The real crystal's pattern can be another.", "It isn't an altermagnet, since a translation takes one spin's atoms to the other's, which makes the two spins' bands the same at every k-point. None of the orders that were searched is one."]}}